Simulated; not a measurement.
{"formula": "Na2Tl3RhF9", "space_group": "P-3m1", "property": "effective masses", "method": {"name": "r²SCAN without spin–orbit coupling or phonons, as the bare bands' conductivity masses, averaged over each edge's carriers at 300 K", "program": "The DFT code and BoltzTraP2 26.3.1"}, "notes": ["A carrier's mass is the harmonic mean over directions.", "The distance to the next band is the least at one k-point, among the states within 0.1 eV of the edge.", "The masses are averaged over magnetic domains.", "Spin–orbit coupling on its heavy atoms can change the masses markedly.", "The moments are held in their order, which a real crystal may have lost at 300 K. Another order, even of nearly the same energy, can halve or double a heavy mass.", "The remaining notes are on the crystal's structure and ground state.", "The magnetic orders were compared without spin–orbit coupling, which is strong on Rh, and can change which is lowest.", "r²SCAN can choose the wrong magnetic order, or give one to a crystal that really has none."], "caution": "Some of these results are doubtful; see the notes after them.", "values": {"electron_mass_mₑ": 16, "electron_masses_by_direction_mₑ": {"in the ab plane": 19, "along c": 12}, "electron_density_of_states_mass_mₑ": 9.1, "effective_density_of_conduction_states_at_300_K_per_cm3": 6.9e+20, "distance_to_the_next_conduction_band_of_its_spin_eV": 2.31, "hole_mass_mₑ": 3.5, "hole_masses_by_direction_mₑ": {"in the ab plane": 3.3, "along c": 3.9}, "hole_density_of_states_mass_mₑ": 5.4, "effective_density_of_valence_states_at_300_K_per_cm3": 3.2e+20, "distance_to_the_next_valence_band_of_its_spin_eV": 0.05}, "structure": {"cell": {"a": 6.089, "c": 7.43}, "sites": [["Na", "2d", "1/3", "2/3", 0.19], ["Tl", "1a", 0, 0, 0], ["Tl", "2d", "1/3", "2/3", 0.7484], ["Rh", "1b", 0, 0, 0.5], ["F", "3e", 0.5, 0, 0], ["F", "6i", 0.1483, 0.8517, 0.3489]], "relaxed_in": "r²SCAN", "starting_structure": "a calculated one from the Alexandria database"}, "ground_state": {"method": "r²SCAN", "program": "dft", "energy_above_hull_meV_per_atom": 62, "magnetic_order": "antiferromagnetic"}, "notes_on_the_results": {"notes": ["The gap of these bands, 0.12 eV, is well under HSE06's, 0.78, so their edges may be other states than the real ones, or have other shapes.", "The magnetic cell is twice as large as the crystal's primitive cell. That folds the bands, so the next band can be the same one, brought from another wavevector.", "The remaining notes are on the crystal's structure and ground state.", "In its magnetic order, a distortion strains the crystal by up to 0.3% and shifts atoms by up to 0.08 Å, which is averaged out in the structure that is given.", "The ground state's band edges weren't searched for again with spin–orbit coupling, so its gap with that may be too wide.", "Without a U, the gap in r²SCAN of a compound with moments on an open d shell can be several times too narrow."], "on_the_method": {"known_error": "We have no test on magnets or on bands as narrow as its electrons' and holes', whose masses depend strongly on the functional, and whose real carriers often hop as small polarons."}}, "run_times": {"this_property": ["r²SCAN single point with band energies, 6 runs (30 atoms, 256 k-points, spin-polarised): from 67 s (bands at 1 k-point) to 3.8 min (bands at 320 k-points) on 16 vCPUs (Intel Xeon), summing to 14 min.", "BoltzTraP2, band interpolation and Boltzmann transport (30 atoms, 14 bands, 351 irreducible k-points): 7 s on 4 vCPUs (AMD EPYC).", "Together these used 3.7 vCPU-hours."]}}